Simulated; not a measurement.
{"formula": "SrNi2Rh3", "space_group": "P6/mmm", "property": "magnetic ground state among collinear orders", "method": {"name": "r²SCAN", "program": "dft", "known_error": "On metals of V to Ni other than oxides and halides in our tests, it told rightly whether a magnet has a net moment or is an antiferromagnet in 82 of 96, made strong magnets' net moments 14% too large on average, and gave moments to 13 of 22 that have no magnetic order. Its competing phases and elements may have used any of our builds. Put on one zero, their energies agreed within 0.13 meV per atom in nine of ten, but about one magnetic run in fifty ended in another state."}, "notes": ["The moments are spins alone, and a site's is that within a sphere whose radius is about 0.4 of its atom's shortest bond.", "Plain r²SCAN's moments in the antiferromagnetic metals that we tested were about right where the measured ones are large, but 1 to 2 μB too high where those are about 2 μB or less. Plain r²SCAN also gives moments, small or large, to many metals that have no magnetic order."], "caution": "Some of these results are doubtful; see the notes after them.", "values": {"magnetic_order": "antiferromagnetic", "kind_of_order_is_decided_in_this_method": false, "net_moment_μB_per_formula_unit": 0.0, "site_moments_μB": {"Ni": [0.27, -0.27]}, "list_of_orders": [{"order": "the ground state's order (spins opposed in all of the Ni–Ni pairs at 3.05 Å)", "energy_meV_per_magnetic_atom": -0.7}, {"order": "no moments", "energy_meV_per_magnetic_atom": 0}]}, "structure": {"cell": {"a": 5.289, "c": 3.977}, "sites": [["Sr", "1a", 0, 0, 0], ["Ni", "2c", "1/3", "2/3", 0], ["Rh", "3g", 0.5, 0, 0.5]], "relaxed_in": "r²SCAN", "starting_structure": "a calculated one from the Alexandria database"}, "ground_state": {"method": "r²SCAN", "program": "dft", "energy_above_hull_meV_per_atom": 58}, "notes_on_the_results": {"notes": ["By their coarse meshes of k-points, the list's energies can be several meV off.", "The magnetic order is undecided, since the lowest states are too close to rank with confidence. The values are for one of them. Spins are opposed in all of the Ni–Ni pairs at 3.05 Å and in none at 3.98 Å. The spins form alternating (100) layers, 1.5 to 3.1 Å apart. DFT often gives a metal weak moments that the real one lacks, so this one's may not be real.", "This is the lowest state found from eight collinear starts. The list's distances and energies, per Ni, are from rougher runs with fewer k-points, on the structure relaxed from parallel spins. With the full k-points, and relaxed only where that promised a gain, this state lies 0.4 meV per Ni below the state without moments. Relaxing this order promised next to no gain, so its structure is the one to which the parallel start relaxed."]}}